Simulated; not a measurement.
{"formula": "NdPd2Si2", "space_group": "I4/mmm", "property": "surface energy and work function", "of": {"face": "(1 0 1)", "termination": "half a plane of Nd, with Pd at 0.97 Å beneath it as cut"}, "method": {"name": "r²SCAN on a slab", "program": "our DFT code", "known_error": "In our r²SCAN tests, work functions were 0.2 eV too low on average and up to 0.7 (37 faces of 16 crystals), and five elements' mean surface energies within 21% of measurement; compounds' are untested."}, "notes": ["The surface stress is rough: in our test on one face of a metal, it went from 0.8 to 1.9 N/m with the mesh and the thickness.", "The cut leaves half of one plane on each side, and a face that ends in a whole plane can have very different values.", "The cut breaks 17.6 Nd–Pd (3.26 Å), 17.6 Nd–Si (3.21 Å), 8.8 Pd–Pd (2.99 Å) and 8.8 Pd–Si (2.47 Å) bonds per nm², for the two new faces together.", "The slab is bare and stoichiometric. A learned potential (PET-OMat) chose its cut and starting positions, from which r²SCAN relaxed it. A reconstruction may have been missed, and no other thickness was tried.", "The remaining notes are on the crystal's structure and ground state.", "Nd is calculated as trivalent, with its 4f electrons held in the core, so their moment and levels are left out. Its PAW file is pslibrary's, regenerated with an added f projector that was set by agreement with VASP."], "caution": "The crystal's structure or ground state is in some doubt; see the notes after the results.", "structure": {"cell": {"a": 4.223, "c": 9.918}, "sites": [["Nd", "2a", 0, 0, 0], ["Pd", "4d", 0, 0.5, 0.25], ["Si", "4e", 0, 0, 0.38]], "relaxed_in": "r²SCAN", "starting_structure": "a calculated one from the Materials Project", "slab": {"atoms": 40, "thickness_A": 15.5, "surface_cell": {"a": 5.79, "b": 8.32, "gamma": 109.0}}}, "values": {"surface_energy_J_per_m2": 1.58, "work_function_eV": 2.85, "tensile_surface_stress_averaged_over_directions_N_per_m": 1.1, "outer_atoms_move_out_from_slab_middle_A": {"Nd": -0.27}}, "ground_state": {"method": "r²SCAN", "program": "our DFT code", "energy_above_hull_meV_per_atom": 0, "magnetic_order_without_4f_moments": "none"}, "notes_on_the_results": {"notes": ["Another cut of this face gives 1.6 J/m², as the mean of its two sides.", "The remaining notes are on the crystal's structure and ground state.", "Learned potentials relaxed some other structures of this formula and put them higher, and DFT didn't calculate them, so one may still be lower."]}, "run_times": {"this_property": ["The learned potential PET-OMat, first guess at the structure, which DFT may not use (5 atoms): 8 s on 4 vCPUs (Intel Xeon).", "The learned potential PET-OMat, screening and relaxations of candidate slabs, 3 runs (at most 112 atoms): from 22 s (1 face) to 1.9 min (13 faces) on 16 vCPUs (AMD EPYC), summing to 2.8 min.", "Our DFT code, r²SCAN relaxation in a fixed cell, 5 runs (cell with vacuum): from 17 s (15 atoms, 81 k-points, 4 steps) to 57 s (40 atoms, 35 k-points, 5 steps) on 16 vCPUs (AMD EPYC), summing to 3.5 min.", "Our DFT code, r²SCAN single point, 6 runs: from 31 s (10 atoms, 1,190 k-points) to 77 s (40 atoms, 70 k-points, cell with vacuum) on 16 vCPUs (AMD EPYC), summing to 4.8 min.", "Our DFT code, r²SCAN single point, 4 runs: from 35 s (5 atoms, 2,366 k-points) to 57 s (5 atoms, 2,275 k-points) on 4 vCPUs (AMD EPYC), summing to 3.1 min.", "Together these used 3.2 vCPU-hours.", "These runs were for 5 cuts of its faces together."]}}